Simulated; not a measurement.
{"formula": "CsYBeTe3", "space_group": "Cmcm", "property": "Bader charges", "method": {"name": "r²SCAN+rVV10, with Bader's analysis of the density", "program": "our DFT code", "known_error": "In our tests on over 100 crystals, our DFT code's and VASP's mean charges of an element differed by 0.01 e in the median, and by about 0.3 e at most, in perchlorates, where our DFT code's match a calculation with all the electrons."}, "notes": ["A Bader charge is not an oxidation state: in a salt it's usually smaller, and in an alloy it also counts how the atoms share the space.", "Our own script averages the atoms' charges, and gives any maximum of the density on a bond between two like atoms of a non-metal or metalloid to those atoms.", "The values leave out spin–orbit coupling.", "The remaining notes are on the crystal's structure and ground state.", "The gap in r²SCAN+rVV10 is typically 20 to 30% too narrow, by our tests.", "With spin–orbit coupling a gap in r²SCAN+rVV10 is usually too narrow, so it needn't be nearer the real one than the gap without."], "values": {"mean_charges_e": {"Cs": 0.79, "Y": 1.86, "Be": 1.52, "Te": -1.39}, "mean_basin_volumes_Å3": {"Cs": 39.2, "Y": 15.9, "Be": 3.6, "Te": 49.7}}, "structure": {"cell": {"a": 4.289, "b": 16.771, "c": 11.559}, "sites": [["Cs", "4c", 0, 0.2613, 0.25], ["Y", "4a", 0, 0, 0], ["Be", "4c", 0, 0.5406, 0.25], ["Te", "4c", 0, 0.9483, 0.25], ["Te", "8f", 0, 0.3796, 0.5707]], "relaxed_in": "r²SCAN+rVV10", "starting_structure": "a calculated one, made by putting other elements into a structure from the Materials Project or the Crystallography Open Database and relaxing it with the learned potential PET-OMat"}, "ground_state": {"method": "r²SCAN+rVV10", "program": "our DFT code", "energy_above_hull_meV_per_atom": 24, "magnetic_order": "none"}, "run_times": {"this_property": ["Our DFT code, r²SCAN+rVV10 single point with Bader charges (12 atoms, 120 k-points): 77 s on 4 vCPUs (Intel Xeon)."]}}